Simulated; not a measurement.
{"material": "CaSi on 6H-SiC(000-1)", "family": "contacts to silicon carbide", "design": {"semiconductor": "6H-SiC", "face": "(000-1)", "contact": "CaSi"}, "name": "CaSi on 6H-SiC(000-1)", "semiconductor": "6H-SiC", "semiconductor_face": "(000-1)", "contact": "CaSi", "contact_structure": "CrB type", "contact_space_group": "Cmcm", "spin": "none, so any magnetic order is left out", "terminating_element": null, "segregated_element": null, "method": "Periodic cells of alternating semiconductor and contact, each with two interfaces and its own orientation of the contact, which takes the strain. The learned potential PET-MAD chose each cell's endings and arrangement. Our DFT code then relaxed all but the semiconductor's middle in r²SCAN (PAW, 480 eV). A barrier joins r²SCAN's Fermi level to the bulk's HSE06 band edges through the electrostatic potential in that middle, with spin–orbit coupling in the valence edge. It is the named face's, and the interface energy is the mean of that face's and the opposite one's. The interface energy is against the bulk semiconductor and the strained contact, whose strain energy is the learned potential's, at the chemical potentials given, which are in the middle of any range that is left free, and against the pure element for any added atoms. That with no reservoir has each cell at the potentials that favour it least, of those that the two crystals allow. A relaxation has settled once its forces are under 0.12 eV/Å and the next step promises under 0.03 eV, or once they are under 0.35 eV/Å and two steps have gained under 0.03 eV.", "check_against_measurements": {"summary": "This method failed its comparison with measurements on such contacts. Against 8 published barriers of cleanly laid or reacted contacts on bare 6H-SiC, it was 0.39 eV off (root mean square), and 0.18 eV too high on average. Seven more, on oxygen-covered 3C-SiC, were 0.71 eV too low. Over all 15, the difference between two contacts was 0.51 eV off, which is worse than the 0.41 eV of predicting none, and had the right sign in only 12 of 23 pairs that differ by 0.2 eV or more. Most compounds, and interface energies, are unchecked. The calculated gaps are 0.11 to 0.14 eV under the measured ones in Hara's thesis (Kyoto University). So these values are this method's, and aren't known to be a real contact's.", "properties": {}}, "notes": ["on this polar face the barrier is rough, as the potential's slope in the semiconductor's middle is followed in a straight line to the face", "every interface is clean and at 0 K; the search lets the outer 3 to 4 Å of each crystal mix, which for a reactive metal can take up most or all of the contact, as that may be only 11 Å thick", "the search is short and can miss the lowest arrangement, and the barriers have no image lowering or band bending", "the k-mesh is shifted to leave out the zone's centre, so states at a band's very edge aren't sampled; a negative barrier means that the Fermi level lies in the band, and its size is rough", "VASP supplied the band edges' small steps from the k-mesh to the true extrema, and the spin–orbit shift", "the search could add or remove outer atoms, so the element that meets the contact needn't be the one that usually ends this face"], "electron_barrier_eV": 2.12, "hole_barrier_eV": 0.79, "hse06_band_gap_eV": 2.91, "interface_energy_J_per_m2": 1.84, "interface_energy_with_no_reservoir_J_per_m2": 1.94, "values_are": "means over the cells", "cells_without_a_result": 0, "barrier_standard_error_eV": 0.22, "barrier_standard_error_is": "from these cells' scatter", "chemical_potentials_against_the_elements_eV": {"Si": -0.36, "C": -0.36, "Ca": -0.86}, "cells": [{"contact_face": "(010)", "contact_strains_percent": [2.5, 1.5], "area_angstrom2": 73.8, "formula": "C72Ca23Si99", "electron_barrier_eV": 2.34, "hole_barrier_eV": 0.57, "interface_energy_J_per_m2": 1.85, "rough_electron_barrier_at_the_opposite_face_eV": 0.39, "k_mesh": [4, 4, 1], "largest_force_eV_per_angstrom": 0.098, "relaxation_settled": true, "thickest_mixed_layer_angstrom": 1.2, "contact_atoms": 43, "contact_atoms_over_3.6_angstrom_from_the_semiconductors": 26, "structure_from_the_learned_potential": {"lattice_angstrom": [[9.23, 0.0, 0.0], [4.615, 7.993, 0.0], [-1.992, 0.424, 36.493]], "species": ["Ca", "Ca", "Ca", "Ca", "Ca", "Ca", "Ca", "Ca", "Si", "Si", "Si", "Si", "Si", "Si", "Si", "Si", "Si", "Si", "Si", "Si", "Si", "Si", "C", "C", "C", "C", "C", "C", "C", "C", "C", "Si", "Si", "Si", "Si", "Si", "Si", "Si", "Si", "Si", "C", "C", "C", "C", "C", "C", "C", "C", "C", "Si", "Si", "Si", "Si", "Si", "Si", "Si", "Si", "Si", "C", "C", "C", "C", "C", "C", "C", "C", "C", "Si", "Si", "Si", "Si", "Si", "Si", "Si", "Si", "Si", "C", "C", "C", "C", "C", "C", "C", "C", "C", "Si", "Si", "Si", "Si", "Si", "Si", "Si", "Si", "Si", "C", "C", "C", "C", "C", "C", "C", "C", "C", "Si", "Si", "Si", "Si", "Si", "Si", "Si", "Si", "Si", "C", "C", "C", "C", "C", "C", "C", "C", "C", "Si", "Si", "Si", "Si", "Si", "Si", "Si", "Si", "Si", "C", "C", "C", "C", "C", "C", "C", "C", "C", "Si", "Si", "Si", "Si", "Si", "Si", "Si", "Si", "Si", "C", "C", "C", "C", "C", "C", "C", "C", "C", "Si", "Si", "Si", "Si", "Si", "Ca", "Ca", "Ca", "Si", "Ca", "Ca", "Ca", "Ca", "Si", "Si", "Si", "Si", "Si", "Si", "Si", "Si", "Ca", "Ca", "Ca", "Ca", "Ca", "Ca", "Ca", "Ca", "Si", "Si", "Si", "Si", "Si", "Si", "Si", "Si"], "cartesian_positions_angstrom": [[4.602, 0.813, -15.693], [4.605, 4.856, -15.726], [9.219, 4.713, -15.67], [9.22, 0.78, -15.489], [2.592, 2.955, -13.264], [6.641, 2.939, -13.255], [7.268, 6.691, -13.177], [11.164, 6.684, -13.164], [4.616, 4.996, -12.822], [9.254, 1.82, -12.75], [9.22, 4.474, -12.572], [4.604, 7.352, -12.341], [4.596, 0.907, -12.317], [4.615, 4.474, -10.498], [10.67, 4.443, -10.464], [7.788, 4.444, -10.463], [9.23, 1.79, -10.402], [9.227, 7.204, -10.398], [6.04, 7.136, -10.349], [12.417, 7.136, -10.349], [3.127, 1.709, -10.34], [6.099, 1.707, -10.339], [6.176, 3.545, -9.923], [3.053, 3.546, -9.923], [10.785, 6.249, -9.902], [7.672, 6.25, -9.901], [7.687, 0.897, -9.747], [1.542, 0.896, -9.746], [9.23, 3.543, -9.7], [4.614, 6.162, -9.662], [4.613, 0.888, -9.576], [6.166, 3.553, -7.922], [3.064, 3.553, -7.922], [10.774, 6.23, -7.908], [7.685, 6.23, -7.907], [9.23, 3.55, -7.843], [7.69, 0.89, -7.848], [1.54, 0.89, -7.848], [4.615, 6.2, -7.819], [4.615, 0.888, -7.752], [9.23, 5.348, -7.294], [12.287, 5.317, -7.274], [6.173, 5.316, -7.273], [4.615, 2.697, -7.273], [7.683, 2.667, -7.254], [1.548, 2.667, -7.254], [4.615, 7.994, -7.245], [10.782, 7.982, -7.23], [7.679, 7.982, -7.229], [0.001, 0.002, -5.343], [1.545, 2.667, -5.349], [3.068, 5.322, -5.356], [3.069, -0.007, -5.334], [4.616, 2.683, -5.354], [6.164, 5.323, -5.356], [6.163, -0.007, -5.335], [7.687, 2.666, -5.349], [9.231, 5.339, -5.364], [7.694, 0.89, -4.72], [9.231, 3.558, -4.737], [10.768, 6.213, -4.723], [1.537, 0.89, -4.72], [3.077, 3.554, -4.723], [4.616, 6.211, -4.737], [4.616, 0.894, -4.733], [6.155, 3.554, -4.722], [7.694, 6.213, -4.723], [7.692, 0.888, -2.831], [9.23, 3.553, -2.831], [10.768, 6.217, -2.831], [1.538, 0.888, -2.831], [3.077, 3.553, -2.831], [4.615, 6.217, -2.831], [4.615, 0.888, -2.831], [6.153, 3.553, -2.831], [7.692, 6.217, -2.831], [6.153, 1.776, -2.204], [7.692, 4.441, -2.204], [9.23, 7.105, -2.204], [9.23, 1.776, -2.204], [10.768, 4.441, -2.204], [12.307, 7.105, -2.204], [3.077, 1.776, -2.204], [4.615, 4.441, -2.204], [6.153, 7.105, -2.204], [6.153, 1.776, -0.317], [7.692, 4.441, -0.317], [9.23, 7.105, -0.317], [9.23, 1.776, -0.317], [10.768, 4.441, -0.317], [12.307, 7.105, -0.317], [3.077, 1.776, -0.317], [4.615, 4.441, -0.317], [6.153, 7.105, -0.317], [0.0, 0.0, 0.307], [1.538, 2.664, 0.307], [3.077, 5.329, 0.307], [3.077, 0.0, 0.307], [4.615, 2.664, 0.307], [6.153, 5.329, 0.307], [6.153, 0.0, 0.307], [7.692, 2.664, 0.307], [9.23, 5.329, 0.307], [0.0, 0.0, 2.2], [1.538, 2.664, 2.2], [3.077, 5.329, 2.2], [3.077, 0.0, 2.2], [4.615, 2.664, 2.2], [6.153, 5.329, 2.2], [6.153, 0.0, 2.2], [7.692, 2.664, 2.2], [9.23, 5.329, 2.2], [6.153, 1.776, 2.831], [7.692, 4.441, 2.831], [9.23, 7.105, 2.831], [9.23, 1.776, 2.831], [10.768, 4.441, 2.831], [12.307, 7.105, 2.831], [3.077, 1.776, 2.831], [4.615, 4.441, 2.831], [6.153, 7.105, 2.831], [6.148, 1.779, 4.729], [7.674, 4.445, 4.745], [9.216, 7.107, 4.727], [9.237, 1.781, 4.726], [10.772, 4.438, 4.72], [12.315, 7.095, 4.711], [3.081, 1.768, 4.729], [4.622, 4.426, 4.733], [6.16, 7.108, 4.73], [7.695, 0.889, 5.322], [9.224, 3.561, 5.36], [10.757, 6.222, 5.305], [1.537, 0.902, 5.365], [3.071, 3.534, 5.333], [4.628, 6.211, 5.309], [4.622, 0.886, 5.355], [6.157, 3.534, 5.394], [7.688, 6.215, 5.372], [7.71, 0.872, 7.191], [10.805, 6.2, 7.186], [9.216, 3.585, 7.248], [4.632, 6.159, 7.213], [4.595, 0.897, 7.279], [1.567, 0.874, 7.286], [3.098, 3.559, 7.246], [7.645, 6.258, 7.316], [6.1, 3.536, 7.361], [3.076, 5.329, 7.728], [4.625, 7.951, 7.785], [10.799, 7.985, 7.831], [3.078, 0.014, 7.881], [9.236, 5.372, 7.89], [6.131, 5.308, 7.909], [4.573, 2.651, 7.938], [10.741, 2.701, 7.906], [7.724, 2.628, 7.927], [11.203, 7.612, 9.636], [13.622, 7.883, 9.651], [8.255, 2.128, 9.71], [9.813, 5.541, 9.74], [10.483, 3.184, 9.754], [3.438, 1.263, 9.936], [3.698, 4.893, 9.927], [7.115, 4.882, 10.115], [6.348, 1.667, 11.102], [9.595, 7.097, 12.466], [9.616, 3.265, 12.5], [4.97, 7.287, 12.571], [4.848, 3.275, 12.896], [2.675, 1.181, 13.345], [11.877, 5.24, 13.32], [7.223, 5.23, 13.335], [7.306, 1.281, 13.359], [7.241, 7.207, 14.833], [11.816, 7.241, 14.762], [7.208, 3.246, 14.821], [2.592, 3.225, 14.835], [9.561, 1.243, 15.495], [4.908, 1.182, 15.554], [4.915, 5.278, 15.548], [9.535, 5.223, 15.499], [7.231, 7.211, 17.939], [11.844, 7.258, 17.938], [7.23, 3.197, 17.947], [2.615, 3.231, 17.928], [9.542, 1.225, 18.631], [4.919, 1.221, 18.645], [4.926, 5.237, 18.63], [9.534, 5.236, 18.621], [4.938, 7.231, 20.134], [9.517, 7.225, 20.139], [4.914, 3.224, 20.105], [9.544, 3.227, 20.098]]}, "structure_relaxed_in_r2scan": {"lattice_angstrom": [[9.23, 0.0, 0.0], [4.615, 7.993, 0.0], [-2.009, 0.328, 36.425]], "species": ["Ca", "Ca", "Ca", "Ca", "Ca", "Ca", "Ca", "Ca", "Si", "Si", "Si", "Si", "Si", "Si", "Si", "Si", "Si", "Si", "Si", "Si", "Si", "Si", "C", "C", "C", "C", "C", "C", "C", "C", "C", "Si", "Si", "Si", "Si", "Si", "Si", "Si", "Si", "Si", "C", "C", "C", "C", "C", "C", "C", "C", "C", "Si", "Si", "Si", "Si", "Si", "Si", "Si", "Si", "Si", "C", "C", "C", "C", "C", "C", "C", "C", "C", "Si", "Si", "Si", "Si", "Si", "Si", "Si", "Si", "Si", "C", "C", "C", "C", "C", "C", "C", "C", "C", "Si", "Si", "Si", "Si", "Si", "Si", "Si", "Si", "Si", "C", "C", "C", "C", "C", "C", "C", "C", "C", "Si", "Si", "Si", "Si", "Si", "Si", "Si", "Si", "Si", "C", "C", "C", "C", "C", "C", "C", "C", "C", "Si", "Si", "Si", "Si", "Si", "Si", "Si", "Si", "Si", "C", "C", "C", "C", "C", "C", "C", "C", "C", "Si", "Si", "Si", "Si", "Si", "Si", "Si", "Si", "Si", "C", "C", "C", "C", "C", "C", "C", "C", "C", "Si", "Si", "Si", "Si", "Si", "Ca", "Ca", "Ca", "Si", "Ca", "Ca", "Ca", "Ca", "Si", "Si", "Si", "Si", "Si", "Si", "Si", "Si", "Ca", "Ca", "Ca", "Ca", "Ca", "Ca", "Ca", "Ca", "Si", "Si", "Si", "Si", "Si", "Si", "Si", "Si"], "cartesian_positions_angstrom": [[4.616, 0.914, -15.684], [4.622, 4.937, -15.689], [9.236, 4.807, -15.659], [9.239, 0.829, -15.556], [2.483, 2.981, -13.289], [6.736, 2.997, -13.276], [7.311, 6.758, -13.134], [11.161, 6.804, -13.144], [4.608, 4.964, -12.822], [9.205, 1.586, -12.803], [9.244, 4.662, -12.52], [4.62, 7.275, -12.311], [4.603, 1.056, -12.344], [4.614, 4.466, -10.481], [10.676, 4.448, -10.478], [7.785, 4.452, -10.474], [9.228, 1.777, -10.424], [9.228, 7.168, -10.468], [6.059, 7.111, -10.336], [12.405, 7.112, -10.335], [3.136, 1.703, -10.365], [6.089, 1.699, -10.363], [6.178, 3.539, -9.908], [3.052, 3.54, -9.902], [10.783, 6.24, -9.864], [7.678, 6.24, -9.856], [7.686, 0.889, -9.755], [1.541, 0.889, -9.759], [9.229, 3.529, -9.718], [4.616, 6.154, -9.641], [4.612, 0.858, -9.596], [6.168, 3.547, -7.923], [3.061, 3.547, -7.923], [10.771, 6.227, -7.906], [7.688, 6.228, -7.904], [9.23, 3.54, -7.858], [7.688, 0.887, -7.859], [1.54, 0.886, -7.862], [4.615, 6.191, -7.812], [4.613, 0.876, -7.778], [9.229, 5.337, -7.287], [12.286, 5.312, -7.263], [6.174, 5.311, -7.263], [4.614, 2.685, -7.274], [7.684, 2.662, -7.252], [1.544, 2.661, -7.253], [4.614, 7.99, -7.245], [10.779, 7.981, -7.227], [7.678, 7.982, -7.226], [-0.0, 0.001, -5.346], [1.543, 2.664, -5.353], [3.064, 5.319, -5.356], [3.068, -0.008, -5.338], [4.615, 2.678, -5.358], [6.164, 5.319, -5.355], [6.16, -0.009, -5.339], [7.686, 2.664, -5.352], [9.23, 5.333, -5.364], [7.693, 0.888, -4.722], [9.23, 3.554, -4.738], [10.766, 6.212, -4.724], [1.536, 0.889, -4.722], [3.076, 3.551, -4.726], [4.615, 6.209, -4.739], [4.615, 0.891, -4.736], [6.153, 3.551, -4.725], [7.693, 6.212, -4.725], [7.692, 0.888, -2.831], [9.23, 3.553, -2.831], [10.768, 6.217, -2.831], [1.538, 0.888, -2.831], [3.077, 3.553, -2.831], [4.615, 6.217, -2.831], [4.615, 0.888, -2.831], [6.153, 3.553, -2.831], [7.692, 6.217, -2.831], [6.153, 1.776, -2.204], [7.692, 4.441, -2.204], [9.23, 7.105, -2.204], [9.23, 1.776, -2.204], [10.768, 4.441, -2.204], [12.307, 7.105, -2.204], [3.077, 1.776, -2.204], [4.615, 4.441, -2.204], [6.153, 7.105, -2.204], [6.153, 1.776, -0.317], [7.692, 4.441, -0.317], [9.23, 7.105, -0.317], [9.23, 1.776, -0.317], [10.768, 4.441, -0.317], [12.307, 7.105, -0.317], [3.077, 1.776, -0.317], [4.615, 4.441, -0.317], [6.153, 7.105, -0.317], [0.0, 0.0, 0.307], [1.538, 2.664, 0.307], [3.077, 5.329, 0.307], [3.077, 0.0, 0.307], [4.615, 2.664, 0.307], [6.153, 5.329, 0.307], [6.153, 0.0, 0.307], [7.692, 2.664, 0.307], [9.23, 5.329, 0.307], [0.0, 0.0, 2.2], [1.538, 2.664, 2.2], [3.077, 5.329, 2.2], [3.077, 0.0, 2.2], [4.615, 2.664, 2.2], [6.153, 5.329, 2.2], [6.153, 0.0, 2.2], [7.692, 2.664, 2.2], [9.23, 5.329, 2.2], [6.153, 1.776, 2.831], [7.692, 4.441, 2.831], [9.23, 7.105, 2.831], [9.23, 1.776, 2.831], [10.768, 4.441, 2.831], [12.307, 7.105, 2.831], [3.077, 1.776, 2.831], [4.615, 4.441, 2.831], [6.153, 7.105, 2.831], [6.148, 1.782, 4.728], [7.674, 4.448, 4.746], [9.215, 7.109, 4.729], [9.236, 1.783, 4.727], [10.77, 4.443, 4.721], [12.313, 7.099, 4.714], [3.08, 1.772, 4.729], [4.622, 4.43, 4.733], [6.16, 7.11, 4.732], [7.692, 0.892, 5.32], [9.222, 3.565, 5.354], [10.755, 6.226, 5.309], [1.536, 0.905, 5.36], [3.069, 3.542, 5.333], [4.625, 6.214, 5.308], [4.624, 0.889, 5.353], [6.157, 3.537, 5.391], [7.688, 6.217, 5.372], [7.709, 0.875, 7.188], [10.79, 6.208, 7.183], [9.224, 3.588, 7.24], [4.635, 6.173, 7.199], [4.597, 0.901, 7.267], [1.569, 0.875, 7.276], [3.097, 3.558, 7.238], [7.643, 6.266, 7.31], [6.094, 3.538, 7.346], [3.07, 5.341, 7.725], [4.627, 7.958, 7.775], [10.796, 7.99, 7.842], [3.078, 0.018, 7.874], [9.232, 5.373, 7.906], [6.119, 5.314, 7.898], [4.569, 2.658, 7.939], [10.744, 2.705, 7.903], [7.727, 2.637, 7.926], [11.239, 7.607, 9.646], [13.654, 7.873, 9.643], [8.285, 2.115, 9.702], [9.846, 5.556, 9.765], [10.501, 3.212, 9.737], [3.463, 1.269, 9.895], [3.765, 4.884, 9.879], [7.178, 4.843, 10.009], [6.388, 1.67, 11.089], [9.608, 7.088, 12.415], [9.613, 3.247, 12.446], [4.97, 7.283, 12.558], [4.853, 3.242, 12.889], [2.675, 1.162, 13.363], [11.873, 5.219, 13.334], [7.227, 5.208, 13.341], [7.34, 1.25, 13.345], [7.225, 7.179, 14.818], [11.802, 7.228, 14.746], [7.189, 3.214, 14.802], [2.58, 3.211, 14.815], [9.558, 1.229, 15.472], [4.921, 1.16, 15.53], [4.904, 5.259, 15.529], [9.528, 5.204, 15.462], [7.227, 7.196, 17.895], [11.843, 7.238, 17.883], [7.23, 3.186, 17.894], [2.614, 3.222, 17.882], [9.547, 1.203, 18.6], [4.91, 1.211, 18.622], [4.93, 5.222, 18.611], [9.527, 5.222, 18.596], [4.936, 7.212, 20.082], [9.521, 7.21, 20.079], [4.914, 3.216, 20.045], [9.538, 3.211, 20.02]]}}, {"contact_face": "(111)", "contact_strains_percent": [3.4, -4.5], "area_angstrom2": 65.6, "formula": "C72Ca20Si93", "electron_barrier_eV": 1.89, "hole_barrier_eV": 1.02, "interface_energy_J_per_m2": 1.84, "rough_electron_barrier_at_the_opposite_face_eV": 0.96, "k_mesh": [4, 4, 1], "largest_force_eV_per_angstrom": 0.103, "relaxation_settled": true, "thickest_mixed_layer_angstrom": 0.0, "contact_atoms": 39, "contact_atoms_over_3.6_angstrom_from_the_semiconductors": 25, "structure_from_the_learned_potential": {"lattice_angstrom": [[-3.077, 5.329, 0.0], [-7.692, -7.993, 0.0], [-3.335, -0.22, 37.722]], "species": ["Ca", "Ca", "Si", "Si", "Si", "Si", "Ca", "Ca", "Ca", "Ca", "Si", "Si", "Si", "Si", "Si", "Si", "Si", "Si", "Si", "Si", "Si", "C", "C", "C", "C", "C", "C", "C", "C", "Si", "Si", "Si", "Si", "Si", "Si", "Si", "Si", "C", "C", "C", "C", "C", "C", "C", "C", "Si", "Si", "Si", "Si", "Si", "Si", "Si", "Si", "C", "C", "C", "C", "C", "C", "C", "C", "Si", "Si", "Si", "Si", "Si", "Si", "Si", "Si", "C", "C", "C", "C", "C", "C", "C", "C", "Si", "Si", "Si", "Si", "Si", "Si", "Si", "Si", "C", "C", "C", "C", "C", "C", "C", "C", "Si", "Si", "Si", "Si", "Si", "Si", "Si", "Si", "C", "C", "C", "C", "C", "C", "C", "C", "Si", "Si", "Si", "Si", "Si", "Si", "Si", "Si", "C", "C", "C", "C", "C", "C", "C", "C", "Si", "Si", "Si", "Si", "Si", "Si", "Si", "Si", "C", "C", "C", "C", "C", "C", "C", "C", "Si", "Si", "Si", "Si", "Si", "Si", "Si", "Si", "C", "C", "C", "C", "C", "C", "C", "C", "Si", "Ca", "Si", "Ca", "Ca", "Ca", "Si", "Si", "Si", "Si", "Ca", "Ca", "Ca", "Ca", "Si", "Si", "Si", "Si", "Ca", "Ca", "Ca", "Ca", "Si", "Si", "Si", "Si", "Ca", "Ca"], "cartesian_positions_angstrom": [[-7.368, -6.056, -15.886], [-3.642, -2.038, -15.842], [-9.556, -3.675, -15.827], [-5.756, 0.384, -15.725], [-2.045, 2.604, -14.14], [-6.002, -1.28, -13.994], [-1.287, -0.338, -13.765], [-4.994, -4.348, -13.29], [-8.412, -2.688, -13.044], [-4.64, 1.319, -13.014], [-7.604, -5.768, -12.909], [-3.97, -1.522, -12.742], [-2.735, 3.354, -12.036], [-7.71, -6.178, -10.492], [-7.692, -0.875, -10.493], [-4.565, -0.943, -10.47], [-6.202, -3.533, -10.48], [-6.194, 1.8, -10.439], [-1.489, -0.936, -10.344], [-3.035, 1.818, -10.276], [-9.276, -3.608, -10.222], [-4.609, 0.879, -9.883], [-9.251, -1.776, -9.845], [-4.65, -4.428, -9.83], [-6.15, -1.753, -9.834], [-1.51, 0.878, -9.798], [-7.697, -4.446, -9.745], [-3.05, -1.786, -9.742], [-3.099, 3.547, -9.536], [-6.157, -1.77, -7.926], [-4.623, -4.432, -7.916], [-4.619, 0.887, -7.903], [-9.236, -1.769, -7.896], [-1.521, 0.887, -7.863], [-7.688, -4.446, -7.861], [-3.072, -1.782, -7.86], [-3.083, 3.55, -7.723], [-6.156, 0.006, -7.297], [-7.694, -2.656, -7.281], [-3.074, 0.005, -7.27], [-4.625, -2.661, -7.28], [-6.144, -5.329, -7.272], [-7.685, -7.974, -7.216], [-4.633, 2.643, -7.218], [-9.214, -5.341, -7.216], [-7.689, -2.658, -5.365], [-6.154, 0.0, -5.374], [-4.626, 2.652, -5.33], [-6.145, -5.328, -5.36], [-4.62, -2.664, -5.367], [-3.077, 0.003, -5.353], [-9.217, -5.334, -5.329], [0.005, 0.012, -5.328], [-9.223, -1.772, -4.721], [-4.611, -4.439, -4.734], [-3.083, -1.775, -4.726], [-7.683, -4.435, -4.726], [-6.154, -1.774, -4.735], [-4.618, 0.879, -4.722], [-3.077, 3.551, -4.722], [-1.54, 0.886, -4.712], [-9.23, -1.776, -2.831], [-4.615, -4.441, -2.831], [-3.077, -1.776, -2.831], [-7.692, -4.441, -2.831], [-6.153, -1.776, -2.831], [-4.615, 0.888, -2.831], [-3.077, 3.553, -2.831], [-1.538, 0.888, -2.831], [-7.692, -6.217, -2.204], [-6.153, -3.553, -2.204], [-4.615, -0.888, -2.204], [-9.23, -3.553, -2.204], [-7.692, -0.888, -2.204], [-6.153, 1.776, -2.204], [-1.538, -0.888, -2.204], [-3.077, 1.776, -2.204], [-7.692, -6.217, -0.317], [-6.153, -3.553, -0.317], [-4.615, -0.888, -0.317], [-9.23, -3.553, -0.317], [-7.692, -0.888, -0.317], [-6.153, 1.776, -0.317], [-1.538, -0.888, -0.317], [-3.077, 1.776, -0.317], [-7.692, -2.664, 0.307], [-6.153, 0.0, 0.307], [-4.615, 2.664, 0.307], [-6.153, -5.329, 0.307], [-4.615, -2.664, 0.307], [-3.077, 0.0, 0.307], [-9.23, -5.329, 0.307], [0.0, 0.0, 0.307], [-7.692, -2.664, 2.2], [-6.153, 0.0, 2.2], [-4.615, 2.664, 2.2], [-6.153, -5.329, 2.2], [-4.615, -2.664, 2.2], [-3.077, 0.0, 2.2], [-9.23, -5.329, 2.2], [0.0, 0.0, 2.2], [-7.692, -6.217, 2.831], [-6.153, -3.553, 2.831], [-4.615, -0.888, 2.831], [-9.23, -3.553, 2.831], [-7.692, -0.888, 2.831], [-6.153, 1.776, 2.831], [-1.538, -0.888, 2.831], [-3.077, 1.776, 2.831], [-7.687, -6.216, 4.73], [-6.164, -3.556, 4.717], [-4.613, -0.89, 4.721], [-9.233, -3.557, 4.736], [-7.7, -0.897, 4.714], [-6.154, 1.773, 4.715], [-1.53, -0.885, 4.728], [-3.071, 1.776, 4.729], [-9.23, -1.781, 5.357], [-4.621, -4.447, 5.316], [-3.067, -1.781, 5.343], [-7.694, -4.442, 5.362], [-6.156, -1.776, 5.331], [-4.616, 0.891, 5.35], [-3.083, 3.544, 5.37], [-1.532, 0.891, 5.356], [-4.639, -4.458, 7.189], [-6.165, -1.778, 7.214], [-3.068, -1.785, 7.227], [-4.621, 0.888, 7.239], [-1.516, 0.9, 7.258], [-9.228, -1.779, 7.266], [-3.068, 3.547, 7.282], [-7.691, -4.445, 7.277], [-4.614, -2.677, 7.778], [-3.075, -0.004, 7.821], [-6.171, 0.008, 7.816], [-6.145, -5.33, 7.861], [-7.675, -2.656, 7.866], [-3.07, 5.313, 7.883], [-9.235, -5.325, 7.903], [-4.63, 2.648, 7.939], [-4.625, -2.751, 9.626], [-2.985, 0.035, 9.682], [-6.264, 0.036, 9.689], [-7.729, -2.665, 9.792], [-6.153, -5.339, 9.821], [-10.75, -2.652, 9.823], [-9.18, -5.336, 9.87], [-4.628, 2.641, 9.876], [-6.074, -1.742, 10.312], [-1.516, 0.877, 10.374], [-7.657, -4.419, 10.379], [-3.178, -1.744, 10.398], [-9.209, -1.774, 10.395], [-4.623, -4.402, 10.418], [-4.629, 0.761, 10.425], [-3.09, 3.531, 10.48], [-4.705, -0.952, 11.349], [-6.435, -3.365, 12.289], [-3.309, 3.551, 12.414], [-2.478, 0.643, 12.609], [-5.984, 1.97, 12.61], [-9.974, -1.626, 12.75], [-8.856, -4.709, 13.464], [-4.98, -0.78, 13.614], [-5.092, -2.626, 15.095], [-1.327, 1.619, 15.239], [-3.535, 3.965, 15.277], [-7.289, -0.122, 15.393], [-7.778, -3.715, 16.027], [-3.889, 0.263, 16.096], [-2.954, -2.765, 16.251], [-6.829, -6.679, 16.233], [-6.276, 0.921, 18.042], [-10.141, -3.003, 18.027], [-1.501, 2.012, 18.265], [-5.324, -2.041, 18.215], [-5.825, -5.65, 18.926], [-1.948, -1.688, 18.891], [-4.085, 0.663, 19.126], [-7.944, -3.274, 19.121], [-4.348, -0.986, 20.913], [-8.189, -4.913, 20.932], [-10.309, -2.576, 21.118], [-6.484, 1.38, 21.058]]}, "structure_relaxed_in_r2scan": {"lattice_angstrom": [[-3.077, 5.329, 0.0], [-7.692, -7.993, 0.0], [-3.366, -0.219, 37.738]], "species": ["Ca", "Ca", "Si", "Si", "Si", "Si", "Ca", "Ca", "Ca", "Ca", "Si", "Si", "Si", "Si", "Si", "Si", "Si", "Si", "Si", "Si", "Si", "C", "C", "C", "C", "C", "C", "C", "C", "Si", "Si", "Si", "Si", "Si", "Si", "Si", "Si", "C", "C", "C", "C", "C", "C", "C", "C", "Si", "Si", "Si", "Si", "Si", "Si", "Si", "Si", "C", "C", "C", "C", "C", "C", "C", "C", "Si", "Si", "Si", "Si", "Si", "Si", "Si", "Si", "C", "C", "C", "C", "C", "C", "C", "C", "Si", "Si", "Si", "Si", "Si", "Si", "Si", "Si", "C", "C", "C", "C", "C", "C", "C", "C", "Si", "Si", "Si", "Si", "Si", "Si", "Si", "Si", "C", "C", "C", "C", "C", "C", "C", "C", "Si", "Si", "Si", "Si", "Si", "Si", "Si", "Si", "C", "C", "C", "C", "C", "C", "C", "C", "Si", "Si", "Si", "Si", "Si", "Si", "Si", "Si", "C", "C", "C", "C", "C", "C", "C", "C", "Si", "Si", "Si", "Si", "Si", "Si", "Si", "Si", "C", "C", "C", "C", "C", "C", "C", "C", "Si", "Ca", "Si", "Ca", "Ca", "Ca", "Si", "Si", "Si", "Si", "Ca", "Ca", "Ca", "Ca", "Si", "Si", "Si", "Si", "Ca", "Ca", "Ca", "Ca", "Si", "Si", "Si", "Si", "Ca", "Ca"], "cartesian_positions_angstrom": [[-7.318, -6.035, -15.867], [-3.602, -2.044, -15.847], [-9.53, -3.676, -15.802], [-5.721, 0.388, -15.757], [-2.083, 2.639, -14.111], [-5.963, -1.254, -14.027], [-1.263, -0.324, -13.767], [-4.959, -4.414, -13.125], [-8.329, -2.686, -13.02], [-4.644, 1.335, -12.984], [-7.609, -5.757, -12.918], [-3.961, -1.524, -12.788], [-2.76, 3.403, -12.008], [-7.703, -6.179, -10.48], [-7.706, -0.882, -10.554], [-4.58, -0.956, -10.479], [-6.212, -3.514, -10.514], [-6.204, 1.785, -10.448], [-1.488, -0.948, -10.346], [-3.045, 1.821, -10.279], [-9.276, -3.601, -10.211], [-4.608, 0.872, -9.881], [-9.261, -1.776, -9.817], [-4.654, -4.433, -9.84], [-6.154, -1.748, -9.818], [-1.514, 0.873, -9.807], [-7.701, -4.446, -9.738], [-3.052, -1.791, -9.755], [-3.1, 3.546, -9.527], [-6.157, -1.766, -7.935], [-4.623, -4.433, -7.936], [-4.619, 0.882, -7.908], [-9.239, -1.769, -7.894], [-1.524, 0.884, -7.866], [-7.687, -4.441, -7.863], [-3.074, -1.784, -7.871], [-3.085, 3.551, -7.719], [-6.156, 0.008, -7.292], [-7.693, -2.654, -7.274], [-3.074, 0.002, -7.267], [-4.624, -2.661, -7.28], [-6.145, -5.327, -7.267], [-7.689, -7.976, -7.207], [-4.632, 2.642, -7.219], [-9.215, -5.341, -7.212], [-7.69, -2.657, -5.367], [-6.155, 0.002, -5.378], [-4.628, 2.65, -5.334], [-6.146, -5.327, -5.362], [-4.623, -2.664, -5.374], [-3.079, 0.002, -5.355], [-9.219, -5.337, -5.33], [0.002, 0.013, -5.327], [-9.225, -1.771, -4.72], [-4.612, -4.438, -4.734], [-3.086, -1.777, -4.728], [-7.685, -4.436, -4.726], [-6.156, -1.772, -4.735], [-4.619, 0.879, -4.722], [-3.079, 3.55, -4.723], [-1.544, 0.884, -4.71], [-9.23, -1.776, -2.831], [-4.615, -4.441, -2.831], [-3.077, -1.776, -2.831], [-7.692, -4.441, -2.831], [-6.153, -1.776, -2.831], [-4.615, 0.888, -2.831], [-3.077, 3.553, -2.831], [-1.538, 0.888, -2.831], [-7.692, -6.217, -2.204], [-6.153, -3.553, -2.204], [-4.615, -0.888, -2.204], [-9.23, -3.553, -2.204], [-7.692, -0.888, -2.204], [-6.153, 1.776, -2.204], [-1.538, -0.888, -2.204], [-3.077, 1.776, -2.204], [-7.692, -6.217, -0.317], [-6.153, -3.553, -0.317], [-4.615, -0.888, -0.317], [-9.23, -3.553, -0.317], [-7.692, -0.888, -0.317], [-6.153, 1.776, -0.317], [-1.538, -0.888, -0.317], [-3.077, 1.776, -0.317], [-7.692, -2.664, 0.307], [-6.153, 0.0, 0.307], [-4.615, 2.664, 0.307], [-6.153, -5.329, 0.307], [-4.615, -2.664, 0.307], [-3.077, 0.0, 0.307], [-9.23, -5.329, 0.307], [0.0, 0.0, 0.307], [-7.692, -2.664, 2.2], [-6.153, 0.0, 2.2], [-4.615, 2.664, 2.2], [-6.153, -5.329, 2.2], [-4.615, -2.664, 2.2], [-3.077, 0.0, 2.2], [-9.23, -5.329, 2.2], [0.0, 0.0, 2.2], [-7.692, -6.217, 2.831], [-6.153, -3.553, 2.831], [-4.615, -0.888, 2.831], [-9.23, -3.553, 2.831], [-7.692, -0.888, 2.831], [-6.153, 1.776, 2.831], [-1.538, -0.888, 2.831], [-3.077, 1.776, 2.831], [-7.685, -6.217, 4.728], [-6.158, -3.557, 4.718], [-4.61, -0.888, 4.725], [-9.229, -3.557, 4.736], [-7.695, -0.895, 4.714], [-6.15, 1.774, 4.717], [-1.526, -0.887, 4.728], [-3.068, 1.777, 4.729], [-9.225, -1.78, 5.354], [-4.614, -4.446, 5.317], [-3.062, -1.779, 5.346], [-7.689, -4.443, 5.358], [-6.151, -1.776, 5.331], [-4.61, 0.894, 5.352], [-3.077, 3.544, 5.37], [-1.527, 0.891, 5.353], [-4.628, -4.456, 7.189], [-6.157, -1.78, 7.213], [-3.058, -1.782, 7.231], [-4.61, 0.893, 7.242], [-1.509, 0.9, 7.251], [-9.219, -1.78, 7.258], [-3.06, 3.548, 7.281], [-7.682, -4.447, 7.268], [-4.603, -2.675, 7.779], [-3.062, 0.002, 7.836], [-6.158, 0.008, 7.82], [-6.135, -5.33, 7.862], [-7.665, -2.663, 7.866], [-3.062, 5.318, 7.88], [-9.222, -5.327, 7.909], [-4.62, 2.652, 7.943], [-4.618, -2.751, 9.621], [-2.97, 0.032, 9.693], [-6.254, 0.032, 9.683], [-7.721, -2.676, 9.775], [-6.13, -5.347, 9.804], [-10.734, -2.653, 9.8], [-9.176, -5.342, 9.863], [-4.62, 2.649, 9.874], [-6.071, -1.75, 10.311], [-1.492, 0.874, 10.415], [-7.647, -4.442, 10.397], [-3.174, -1.742, 10.417], [-9.19, -1.784, 10.383], [-4.608, -4.404, 10.427], [-4.613, 0.764, 10.45], [-3.081, 3.536, 10.465], [-4.718, -0.958, 11.346], [-6.465, -3.324, 12.26], [-3.315, 3.556, 12.386], [-2.569, 0.618, 12.601], [-6.05, 1.928, 12.546], [-10.069, -1.503, 12.592], [-8.901, -4.638, 13.48], [-5.059, -0.799, 13.626], [-5.1, -2.629, 15.109], [-1.342, 1.657, 15.192], [-3.6, 3.981, 15.245], [-7.312, -0.11, 15.397], [-7.774, -3.691, 16.016], [-3.92, 0.254, 16.092], [-2.959, -2.758, 16.261], [-6.867, -6.7, 16.231], [-6.264, 0.914, 18.044], [-10.147, -3.011, 18.022], [-1.524, 2.004, 18.267], [-5.322, -2.036, 18.217], [-5.812, -5.642, 18.922], [-1.957, -1.689, 18.903], [-4.092, 0.672, 19.138], [-7.963, -3.285, 19.105], [-4.341, -0.956, 20.935], [-8.172, -4.917, 20.904], [-10.308, -2.588, 21.128], [-6.482, 1.387, 21.082]]}}], "notes_on_the_results": {"notes": ["the search could add or remove atoms at the chemical potentials given, as if from a reservoir, and the interface energy includes what that gained; had the two crystals been their only source, with pure elements left over, the same cells would give 1.94 J/m², or less if those elements reacted in turn"]}, "run_times": ["structure search with the learned potential PET-MAD, 2 runs (185 to 194 atoms): 951 to 1,440 s each on 16 vCPUs (AMD EPYC).", "r²SCAN relaxation in our DFT code, 2 runs (185 to 194 atoms): 141 to 189 s each on 16 vCPUs (AMD EPYC).", "r²SCAN single point in our DFT code (194 atoms): 501 s on 16 vCPUs (AMD EPYC).", "r²SCAN single point in our DFT code (185 atoms): 184 s on 16 vCPUs (AMD EPYC)."]}